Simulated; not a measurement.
{"formula": "SrAu4As2", "space_group": "P4_2/mnm", "property": "Mössbauer parameters", "of": {"nucleus": "197Au"}, "method": {"name": "r²SCAN", "program": "dft", "known_error": "Those of linear gold(I) were 11 to 38% too small, and those of square-planar gold(III) up to 1.9 mm/s off, most of all where the measured one is near zero."}, "notes": ["Spin–orbit coupling is left out, which can move the gradients at and beside Au. In our tests it moved some heavy elements' by next to nothing, and Bi's in Bi₂Se₃ by over half."], "values": {"sites": {"Au": {"isomer_shift_mm_per_s": null, "quadrupole_splitting_mm_per_s": -0.94, "Vzz_1e21_V_per_m2": -8.58, "asymmetry": 0.45, "Vzz_axis": "at right angles to c (towards a neighbouring As)"}}}, "structure": {"cell": {"a": 8.192, "c": 4.328}, "sites": [["Sr", "2a", 0, 0, 0], ["Au", "8i", 0.1762, 0.5704, 0], ["As", "4f", 0.2722, 0.2722, 0]], "relaxed_in": "r²SCAN", "starting_structure": "a calculated one from the Alexandria database"}, "ground_state": {"method": "r²SCAN", "program": "dft", "energy_above_hull_meV_per_atom": 106, "magnetic_order": "none"}, "notes_on_the_results": {"notes": ["The parameters are for atoms at rest. Velocities are for the γ ray of 77.3 keV. The splitting has the sign of eQVzz, for the ground level's tabulated quadrupole moment Q of +547 mb (Stone, IAEA, INDC(NDS)-0833, 2021).", "At Au the isomer shift comes out as +0.29 mm/s.", "By Löwdin's projections in the DFT code, Au's d orbitals hold 9.71 electrons, and dxy + dx²−y² − (dxz + dyz)/2 − dz² is +0.04, with z along the axis of Vzz. These counts move charge from anions to cations, so they compare only between sites with like neighbours, and to about 0.03 electron. A positive imbalance makes Vzz more positive, but uneven p orbitals, which aren't counted, often outweigh it.", "The isomer shift is against a source in Pt, from the density at the nucleus by a straight line that is fitted to the measured shifts of 12 sites. It misses those by nearly a fifth of their range, so the shift isn't given as a value."]}, "run_times": {"this_property": ["r²SCAN single point with electric field gradients (14 atoms, 648 k-points): 3.7 min on 4 vCPUs (Intel Xeon).", "r²SCAN single point with electric field gradients on a coarser k-mesh as a check (14 atoms, 300 k-points): 19 s on 4 vCPUs (Intel Xeon).", "r²SCAN single point (14 atoms, 300 k-points): 67 s on 4 vCPUs (Intel Xeon).", "Together these used 21 vCPU-minutes."]}}